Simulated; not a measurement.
{"formula": "SrCuSb", "space_group": "I4_1md", "property": "optical response and colour of a metal", "method": {"name": "r²SCAN+rVV10", "program": "dft", "known_error": "In our tests on 21 metals, its reflectance near 633 nm missed the measured one by 4 percentage points in the median, but by 19 to 28 in copper, TiN and AuAl₂, and in an earlier test by 38 in VN."}, "notes": ["The spectrum is that of independent particles, without local fields or spin–orbit coupling. The free electrons' damping isn't calculated, but taken as 0.1 eV. The transitions between bands are smeared by 0.1 eV, and their lifetimes, which would smooth peaks and dips, are left out.", "A reflectance is a flat surface's at normal incidence, and the colour is that of its mirror reflection in daylight. They and ε are means over polarisations. The film is free-standing and has that mean ε, and the sunlight is AM1.5G. The sphere is far smaller than the wavelength, and a value for a range is a mean over photon energy. The dip is the lowest clear local minimum from 390 to 750 nm, and its place is only rough.", "r²SCAN+rVV10 puts the filled d bands of Cu too high, so any transitions from them begin too low, in a true metal by some tenths of an eV."], "caution": "Some of these results are doubtful; see the notes after them.", "values": {"unscreened_plasma_energy_of_free_electrons_eV": null, "polarisation_of_plasmon_and_onset": "none, as they are those of the mean ε", "lowest_plasmon_eV": null, "interband_onset_eV": 1.04, "reflectance_percent": {"450 nm": 38, "550 nm": 44, "633 nm": 48, "650 nm": 49}, "permittivity_at_633_nm": {"ε1": 10, "ε2": 20}, "dip_in_reflectance": {"wavelength_nm": 400, "reflectance_percent": 35}, "interband_ε2": {"0.5 eV": 0.17, "0.75 eV": 0.66, "1 eV": 0.95, "1.25 eV": 2.3, "1.5 eV": 8.1, "2 eV": 19, "3 eV": 9.3, "5 eV": 7.8}, "colour_CIELAB": {"L*": 73, "a*": 1, "b*": 6, "C*": 6}, "sunlight_absorbed_by_an_opaque_piece_percent": 59, "daylight_through_a_10_nm_film_percent": 29, "width_of_hyperbolic_range_eV": 0.0, "absorption_of_a_small_sphere_in_water_um2_per_um3": {"400 to 700 nm": 14, "700 to 1350 nm": 1.2}, "mean_interband_ε2_from_800_to_2500_nm": 2.2}, "structure": {"cell": {"a": 4.479, "c": 15.462}, "sites": [["Sr", "4a", 0, 0, 0], ["Cu", "4a", 0, 0, 0.416], ["Sb", "4a", 0, 0, 0.5832]], "relaxed_in": "r²SCAN+rVV10", "starting_structure": "a calculated one from the Alexandria database"}, "ground_state": {"method": "r²SCAN+rVV10", "program": "dft", "energy_above_hull_meV_per_atom": 59, "magnetic_order": "none"}, "notes_on_the_results": {"notes": ["In this method it is a semimetal, whose few free carriers depend on how the Fermi level is smeared. Their plasma energy comes out about 1.0 eV (1.1 across c and 0.5 along c), which is too rough to count as a value, and the plasmon gets none either.", "Up to 8 eV, the mean ε₂ of the transitions between bands has local peaks of 21 at 1.9 eV and 11 at 3.7 eV. It first reaches 1 at 1.04 eV.", "At 633 nm, by axis, ε is 12 + 16i across c and 6.7 + 29i along c. Depending on the polarisation, it reflects 44% across c and 56% along c, a contrast of 12 points.", "The absorption of a small sphere of it in water has no strong, clear peak between 0.5 and 5 eV, but rises to 64 μm² per μm³ by 5 eV. The sphere's plasmon needs ε₁ near −3.5 and a small ε₂.", "From 4.42 eV to 4.77 eV, ε₁ is negative for one polarisation and positive for another, and that is the widest of several such stretches. But to count as hyperbolic it has to be larger in size than ε₂ in both, and no such range is 0.05 eV wide. Within that stretch it comes nearest at 4.71 eV, where ε is 0.90 + 10i across c and −0.88 + 9.4i along c.", "The remaining notes are on the crystal's structure and ground state.", "The crystal lies 59 meV per atom above another structure of this formula, one from the Materials Project in space group P6_3/mmc.", "The ground state's bands, in r²SCAN+rVV10, touch or overlap only slightly, and that functional can close a real gap."]}, "run_times": {"this_property": ["r²SCAN+rVV10 single point with independent-particle optics (6 atoms, 400 k-points, 200-point k-mesh for the optics, 100 bands, k·p interpolation between the k-points): 42 s on 4 vCPUs (AMD EPYC)."]}}